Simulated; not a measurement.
{"formula": "NpF3", "space_group": "P6_3/mmc", "property": "Bader charges", "method": {"name": "r²SCAN+U (U = 1 eV on Np), with Bader's analysis of the density", "program": "our DFT code", "known_error": "In our tests on over 100 crystals, our DFT code's and VASP's mean charges of an element differed by 0.01 e in the median, and by about 0.3 e at most, in perchlorates, where our DFT code's match a calculation with all the electrons."}, "notes": ["A Bader charge is not an oxidation state: in a salt it's usually smaller, and in an alloy it also counts how the atoms share the space.", "Our own script averages the atoms' charges, and gives any maximum of the density on a bond between two like atoms of a non-metal or metalloid to those atoms.", "The values leave out spin–orbit coupling.", "The remaining notes are on the crystal's structure and ground state.", "A real form can lie above another if it is made at high pressure or temperature. DFT can also misrank two forms, as r²SCAN puts rutile above anatase, and hcp Co above bcc.", "The ground state's moments on neptunium are the spins alone, without the orbital moments that spin–orbit coupling brings. The real moments on neptunium, and their order, may be quite different, or they may vanish.", "An order of f orbitals can distort a crystal far more here than it really does.", "With spin–orbit coupling a gap in r²SCAN+U is usually too narrow, so it needn't be nearer the real one than the gap without.", "r²SCAN+U can choose the wrong magnetic order, or give one to a crystal that really has none."], "caution": "The crystal's structure or ground state is in some doubt; see the notes after the results.", "structure": {"cell": {"a": 4.136, "c": 7.281}, "sites": [["Np", "2c", "1/3", "2/3", 0.25], ["F", "2b", 0, 0, 0.25], ["F", "4f", "1/3", "2/3", 0.5799]], "relaxed_in": "r²SCAN+U (U = 1 eV on Np)", "starting_structure": "a calculated one from the Materials Project"}, "values": {"mean_charges_e": {"Np": 2.41, "F": -0.8}, "mean_basin_volumes_Å3": {"Np": 17.3, "F": 12.2}}, "ground_state": {"method": "r²SCAN+U", "program": "our DFT code", "energy_above_hull_meV_per_atom": 42, "magnetic_order": "ferromagnetic"}, "notes_on_the_results": {"notes": ["The remaining notes are on the crystal's structure and ground state.", "The crystal lies 42 meV per atom above another structure of this formula, one built by analogy in space group P6_3cm.", "An order of the f orbitals strains the crystal by up to 1.5% and shifts atoms by up to 0.04 Å, which is averaged out in the structure that is given."]}, "run_times": {"this_property": ["Our DFT code, r²SCAN+U single point with Bader charges (8 atoms, 384 k-points, spin-polarised): 33 s on 16 vCPUs (AMD EPYC)."]}}